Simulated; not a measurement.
{"formula": "Sr2SnBi2", "space_group": "P4/mbm", "property": "optical response and colour of a metal", "method": {"name": "r²SCAN+rVV10", "program": "dft", "known_error": "In our tests on 21 metals, its reflectance near 633 nm missed the measured one by 4 percentage points in the median, but by 19 to 28 in copper, TiN and AuAl₂, and in an earlier test by 38 in VN."}, "notes": ["The spectrum is that of independent particles, without local fields or spin–orbit coupling. The free electrons' damping isn't calculated, but taken as 0.1 eV. The transitions between bands are smeared by 0.1 eV, and their lifetimes, which would smooth peaks and dips, are left out.", "A reflectance is a flat surface's at normal incidence, and the colour is that of its mirror reflection in daylight. They and ε are means over polarisations. The film is free-standing and has that mean ε, and the sunlight is AM1.5G. The sphere is far smaller than the wavelength, and a value for a range is a mean over photon energy. The dip is the lowest clear local minimum from 390 to 750 nm, and its place is only rough.", "The lowest plasmon is taken as the first energy at which ε₁ rises through zero with an ε₂ under 2, or under 5 if that zero is sharp. The strongest peak of energy loss can lie far higher. Over 8 eV ε₁ often grazes zero, so the plasmon can be many eV wide, and another zero could have counted. Its energy hasn't been tested against measurement."], "values": {"unscreened_plasma_energy_of_free_electrons_eV": 3.96, "least_unscreened_plasma_energy_over_polarisations_eV": 3.63, "polarisation_of_plasmon_and_onset": "across c", "lowest_plasmon_eV": 11.07, "interband_onset_eV": null, "reflectance_percent": {"450 nm": 43, "550 nm": 46, "633 nm": 44, "650 nm": 43}, "permittivity_at_633_nm": {"ε1": -0.43, "ε2": 14}, "dip_in_reflectance": {"wavelength_nm": 690, "reflectance_percent": 42}, "interband_ε2": {"0.5 eV": 19, "0.75 eV": 15, "1 eV": 18, "1.25 eV": 20, "1.5 eV": 21, "2 eV": 14, "3 eV": 14, "5 eV": 4.9}, "plasmonic_quality_−ε1/ε2_at_633_nm": 0.03, "colour_CIELAB": {"L*": 73, "a*": -1, "b*": 2, "C*": 3}, "sunlight_absorbed_by_an_opaque_piece_percent": 48, "daylight_through_a_10_nm_film_percent": 35, "width_of_hyperbolic_range_eV": 0.0, "absorption_of_a_small_sphere_in_water_um2_per_um3": {"400 to 700 nm": 14, "700 to 1350 nm": 10}, "mean_interband_ε2_from_800_to_2500_nm": 18}, "structure": {"cell": {"a": 8.453, "c": 4.784}, "sites": [["Sr", "4g", 0.1731, 0.6731, 0], ["Sn", "2b", 0, 0, 0.5], ["Bi", "4h", 0.3685, 0.8685, 0.5]], "relaxed_in": "r²SCAN+rVV10", "starting_structure": "a calculated one from the Alexandria database"}, "ground_state": {"method": "r²SCAN+rVV10", "program": "dft", "energy_above_hull_meV_per_atom": 86, "magnetic_order": "none"}, "notes_on_the_results": {"notes": ["The free electrons' plasma energy is 3.96 eV (4.1 across c and 3.6 along c). The plasmon is given for light polarised across c, where the crystal conducts best. That polarisation's ε₁ first rises through zero at 0.83 eV, but with an ε₂ of 27 that is too damped to count as a plasmon. The lowest zero that is sharp, or has little loss, is the plasmon at 11.07 eV.", "Up to 8 eV, the mean ε₂ of the transitions between bands has local peaks of 21 at 1.4 eV and 13 at 3.1 eV. For light polarised across c, the ε₂ of the transitions between bands is already over 1 at 0.3 eV, the lowest energy that is looked at, so no onset is given. A clear window, in which it stays under 1 just above the plasmon, is looked for only where the plasmon lies under 5 eV.", "At 633 nm, by axis, ε is −3.3 + 20i across c and 5.4 + 1.9i along c. Depending on the polarisation, it reflects 57% across c and 18% along c, a contrast of 40 points by the unrounded values.", "Between 0.5 and 5 eV, a small sphere of it in water absorbs with its most prominent peak at 1.19 eV, where its cross-section for each volume is 17 μm² per μm³ and ε is −3.4 + 2.9i for the polarisation that absorbs most. By 5 eV that cross-section has risen further, to 105. The sphere's plasmon needs ε₁ near −3.5 and a small ε₂.", "From 1.48 eV to 5.46 eV, ε₁ is negative for one polarisation and positive for another, and that is the widest of several such stretches. But to count as hyperbolic it has to be larger in size than ε₂ in both, and no such range is 0.05 eV wide. Within that stretch it comes nearest at 3.59 eV, where ε is −8.3 + 11i across c and 7.2 + 9.7i along c.", "The remaining notes are on the crystal's structure and ground state.", "Another structure of this formula, one from Alexandria in space group Immm, lies 47 meV per atom below the crystal."]}, "run_times": {"this_property": ["r²SCAN+rVV10 single point with independent-particle optics (10 atoms, 225 k-points, 176 bands, k·p interpolation between the k-points): 2.2 min on 4 vCPUs (Intel Xeon)."]}}